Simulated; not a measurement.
{"formula": "HfTiAg2Ge4", "space_group": "P4mm", "property": "Bader charges", "method": {"name": "r²SCAN, with Bader's analysis of the density", "program": "our DFT code", "known_error": "In our tests on over 100 crystals, our DFT code's and VASP's mean charges of an element differed by 0.01 e in the median, and by about 0.3 e at most, in perchlorates, where our DFT code's match a calculation with all the electrons."}, "notes": ["Sites are numbered by element in the order of the structure's list, and are given only where an element's atoms differ by 0.05 e or more.", "A Bader charge is not an oxidation state: in a salt it's usually smaller, and in an alloy it also counts how the atoms share the space.", "Our own script averages the atoms' charges, and gives any maximum of the density on a bond between two like atoms of a non-metal or metalloid to those atoms.", "Electrons between the atoms, as in an electride, count as an atom's unless the density has a maximum there.", "The values leave out spin–orbit coupling."], "structure": {"cell": {"a": 3.809, "c": 9.454}, "sites": [["Hf", "1a", 0, 0, 0], ["Ti", "1b", 0.5, 0.5, 0.4421], ["Ag", "2c", 0.5, 0, 0.7153], ["Ge", "1a", 0, 0, 0.5067], ["Ge", "1b", 0.5, 0.5, 0.927], ["Ge", "2c", 0.5, 0, 0.2293]], "relaxed_in": "r²SCAN", "starting_structure": "a calculated one from the Open Quantum Materials Database"}, "values": {"mean_charges_e": {"Hf": 1.55, "Ti": 1.33, "Ag": -0.2, "Ge": -0.62}, "charges_of_unlike_sites_e": {"Ge1": -0.61, "Ge2": -0.8, "Ge3": -0.53}, "mean_basin_volumes_Å3": {"Hf": 14.5, "Ti": 11.2, "Ag": 17.0, "Ge": 19.4}}, "ground_state": {"method": "r²SCAN", "program": "our DFT code", "energy_above_hull_meV_per_atom": 130, "magnetic_order": "none"}, "run_times": {"this_property": ["Our DFT code, r²SCAN single point with Bader charges (8 atoms, 648 k-points): 58 s on 4 vCPUs (Intel Xeon)."]}}